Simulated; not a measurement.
{"formula": "Ga2SbAs", "space_group": "P-4m2", "property": "pair of antisites", "of": {"defect": "As and Sb on each other's sites", "charge": 0}, "method": {"name": "r²SCAN+rVV10 supercell, relaxed in a fixed cell", "program": "dft", "known_error": "It wasn't checked against measurement; in seven tests a larger cell changed it by up to 0.34 eV, and may change it by more where the two atoms aren't neighbours or leave their sites."}, "notes": ["Two nearby atoms of unlike elements, from among As, Ga and Sb, were exchanged in a supercell of 64 atoms that repeats every 11.8 Å, and all atoms were relaxed in the fixed cell.", "Only the neutral defect was calculated, though in a crystal with a gap a charged one may cost less.", "The values leave out spin–orbit coupling.", "The remaining notes are on the crystal's structure and ground state.", "The ground state's two gaps alone don't show whether spin–orbit coupling has inverted the bands.", "With spin–orbit coupling a gap in r²SCAN+rVV10 is usually too narrow, unless the bands are inverted, so it needn't be nearer the real one than the gap without."], "caution": "Some of these results are doubtful; see the notes after them.", "values": {"energy_to_exchange_two_nearby_atoms_eV": -0.18}, "structure": {"cell": {"a": 4.157, "c": 5.88}, "sites": [["Ga", "2g", 0, 0.5, 0.2672], ["Sb", "1a", 0, 0, 0], ["As", "1c", 0.5, 0.5, 0.5]], "relaxed_in": "r²SCAN+rVV10", "starting_structure": "an ordered model of a disordered alloy, made by putting other elements into a structure from the Materials Project or the Crystallography Open Database and relaxing it with the learned potential PET-OMat"}, "ground_state": {"method": "r²SCAN+rVV10", "program": "dft", "energy_above_hull_meV_per_atom": 35, "magnetic_order": "none"}, "notes_on_the_results": {"notes": ["The cheapest pair is As–Sb (4.16 Å), whose exchange takes −0.18 eV. Since that is below zero, the crystal is lower with some atoms exchanged than in this order.", "The mean distance to the atoms that were nearest to each site goes from 2.49 to 2.64 Å with Sb on As's site (4 Ga) and from 2.61 to 2.46 Å with As on Sb's site (4 Ga).", "The crystal's gap in r²SCAN+rVV10 is 0.30 eV, and the swap leaves no level deep in it, and no free electrons or holes.", "A learned potential (PET-OMat) gave DFT its first guess, and found no other low minimum by pushing the atoms around this pair, leaving aside any in which it goes back. Further pairs were relaxed only with that potential, which puts Ga–Sb (2.61 Å) and As–Ga (2.49 Å) higher, though it can misrank them.", "The remaining notes are on the crystal's structure and ground state.", "In r²SCAN+rVV10, a gap as narrow as this crystal's is often half the real one, or less."]}, "run_times": {"this_property": ["The learned potential PET-OMat, relaxations of a supercell with an antisite pair (64 atoms, 3 defect positions): 24 s on 16 vCPUs (AMD EPYC).", "r²SCAN+rVV10 relaxation in a fixed cell, 2 runs (64 atoms, 2×2×2 k-mesh, 4 steps): 46 to 51 s each on 16 vCPUs (AMD EPYC).", "r²SCAN+rVV10 single point, 3 runs (64 atoms): from 58 s (2×2×2 k-mesh, spin-polarised) to 2.6 min (45 k-points) on 16 vCPUs (AMD EPYC), summing to 4.7 min.", "r²SCAN+rVV10 single point, 2 runs (4 atoms): 6 s (128 k-points) and 10 s (720 k-points) on 4 vCPUs (AMD EPYC).", "Together these used 1.8 vCPU-hours.", "Its runs, timed or not, include those on the perfect crystal."]}}